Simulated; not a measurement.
{"title": "an adsorbed AlCl taking Cl from the terrace, and leaving as AlCl₂, on NiAl(110) with 4 Cl on the cell's terrace", "sort": "a metal adatom's uptake of a ligand, and its desorption", "process": "chemical etching, by neutral molecules or atoms in a vacuum, with no ions, light or solvent", "equation": "*AlCl + *Cl → AlCl₂(g)", "notation": "A star marks an atom or group that is bound to the metal, and (g) one molecule in the gas. The adatom is written with every ligand that touches it, whether or not that also touches the terrace.", "surface": "NiAl(110), with one Al adatom as *AlCl, and 4 further Cl on the terrace in each cell (4.3 per nm²). A learned potential relaxed 240 arrangements, and DFT 3 of the lowest that have just those ligands on the adatom, a further Cl near it and a whole terrace. The lowest that kept those ligands and the terrace in DFT began the search for paths. But the energies count from a form that r²SCAN+rVV10 puts about 0.10 eV lower. It came from a later check, which compared the minima that DFT had already met with any new ones that a learned potential proposed and DFT relaxed, with the further Cl at any distance. Another may be lower still.", "series": [{"series": "A metal's adatom takes a ligand from the terrace and desorbs (the element that it takes: Cl; the atoms of that element that it already has: 1; its other ligands, which are O atoms: 0; the atoms of that element on the cell's terrace: 4)", "what_changes": "the metal and its face", "here": "Al on NiAl(110)"}, {"series": "A metal's adatom takes a ligand from the terrace and desorbs (the metal and its face: Al on NiAl(110); the atoms of that element that it already has: 1; its other ligands, which are O atoms: 0; the atoms of that element on the cell's terrace: 4)", "what_changes": "the element that it takes", "here": "Cl"}, {"series": "A metal's adatom takes a ligand from the terrace and desorbs (the metal and its face: Al on NiAl(110); the element that it takes: Cl; its other ligands, which are O atoms: 0; the atoms of that element on the cell's terrace: 4)", "what_changes": "the atoms of that element that it already has", "here": 1}, {"series": "A metal's adatom takes a ligand from the terrace and desorbs (the metal and its face: Al on NiAl(110); the element that it takes: Cl; the atoms of that element that it already has: 1; its other ligands, which are O atoms: 0)", "what_changes": "the atoms of that element on the cell's terrace", "here": 4}], "method": {"slab": "The slab was cut from the bulk crystal, with 4 atomic layers. The lowest 2 are held at the bulk's places. For this record DFT relaxed all but the 32 held atoms of the slab's 70 (Al₃₃Ni₃₂Cl₅), in a periodic cell of 11.43 by 9.90 Å at 125° (0.92 nm²) that is 22.5 Å high.", "dft": "Plane-wave PAW DFT, with a cutoff of 510 eV (around which the plane waves fade out), a 3×3 mesh of k-points centred on Γ, Gaussian smearing of 0.2 eV and a dipole correction. Each gas is one molecule in a box, at the same cutoff. Structures were converged on r²SCAN+rVV10's own forces, to 0.03 eV/Å unless a doubt says otherwise, by our optimiser, in which a learned potential only chooses the next point. Each energy is then a single point with a search for lower electronic states, magnetic ones included. The values in rev-vdW-DF2 and RPBE are such single points on r²SCAN+rVV10's structures, and not those methods' own minima or saddles. RPBE has no dispersion term, so can put a state that dispersion binds, as it does a large adsorbed molecule, far too high.", "search": "Paths were searched with the potential PET-MAD (PET-MAD-S 1.6, learned from r²SCAN without spin), with D3(BJ) added. From 4 choices of reacting atoms it relaxed 377 poses with the bonds half made, tried to climb from 4 of them to saddles, and drove the bonds from 40 other starts, and found 44 paths, repeats included. The choices were of these sorts: with Cl pulled along the terrace; with Cl pulled off the terrace. 8 of the lowest paths were then tried in DFT. The record gives the lowest, preferring those without side reactions. Each saddle has a negative curvature in DFT, and was followed down on both sides. A lower path, or another reaction altogether, may exist. Beside those counts, a second search from 44 new starts, with another learned potential, offered DFT two further paths. The path that is given came from it. The path leaves out a move of over 1 Å on the terrace. So a learned potential tried 264 hops, turns and uptakes, in search of a whole route, with any minima that the terrace's symmetry or an exchange of like atoms relates taken as one. DFT sized 1 route, by a few steps of relaxation at new minima, and across the proposed modes of new saddles.", "zero_point_terms": "They are harmonic, from the vibrations of 10 atoms at and around the reacting bonds, with all the others held.", "warnings": "The optimiser's points go through the program's interface for dynamics, which can warn of a trajectory's energy whenever the search jumps to an unrelated structure. A real change of electronic state at a given structure shows against its single point, and is then listed as a doubt."}, "known_errors": ["This sort of step hasn't been checked against measurements. In a related check of 14 measured bonds of H, O, Cl and I atoms to metals, r²SCAN+rVV10 overbound by a mean 12% (28% in the four with a halogen), where RPBE erred by 5%.", "In 25 such steps whose site and path were searched again, from other seeds and harder, the barrier moved by a mean 0.09 eV (16%). It fell by 0.1 to 0.2 eV in four, and rose by 0.1 to 0.5 eV in six. ", "Energies are electronic ones, extrapolated to no smearing, with no zero-point, thermal or entropy terms and no spin–orbit coupling. They hold for this slab and coverage, and the slab's size wasn't varied for this case.", "The adatom stands for one that a step edge, an ion or earlier etching has supplied, and the cost of making it isn't included. Real metals often etch through a thicker reacted layer, or as dimers and trimers, which weren't calculated."], "doubts": ["The leaving molecule has an open shell, for which semilocal DFT without spin–orbit coupling is less sure. That bears only on the energies to the gas.", "Some of these results are doubtful; see the notes after them."], "reacting_bonds": {"mechanism_searched": "The adatom binds one more Cl, which may also stay bound to the terrace. The path ends at the adsorbed AlCl₂, if that has a minimum, and the desorption is then given only as an energy.", "bonds_to_form": ["Al65–Cl67"], "bonds_free_to_break_or_stay": ["Ni52–Cl67", "Ni54–Cl67"]}, "outcome": "One saddle was found on the path. The step's largest rise is from the path's end to the products apart. The barrier counts from before a move of 3.1 Å to the path's start, whose own saddle wasn't located. At the path's end the new ligand is on 1 terrace atom.", "values": [{"quantity": "barrier", "definition": "The energy of the saddle less that of the surface before the step. The path itself starts 0.20 eV above the latter, and no saddle between those two was converged.", "eV": {"r²SCAN+rVV10": 0.23, "rev-vdW-DF2": 0.21, "RPBE": 0.24}, "agreement": "The slab's 2 methods with dispersion span 0.02 eV, or 9% of r²SCAN+rVV10's value.", "zero_point_term_to_add_eV": {"r²SCAN+rVV10": -0.01}}, {"quantity": "reverse barrier", "definition": "The energy of the saddle less that of the path's end.", "eV": {"r²SCAN+rVV10": 0.51, "rev-vdW-DF2": 0.51, "RPBE": 0.56}, "agreement": "The slab's 2 methods with dispersion span 0.00 eV, or 0% of r²SCAN+rVV10's value.", "zero_point_term_to_add_eV": {"r²SCAN+rVV10": -0.01}}, {"quantity": "largest rise", "definition": "Each method's own largest rise from one state to a later one, between the reactants and the products, among the states that it calculated. In r²SCAN+rVV10 it's from the path's end to the products apart.", "eV": {"r²SCAN+rVV10": 3.38, "rev-vdW-DF2": 3.1, "RPBE": 2.33}, "agreement": "The slab's 2 methods with dispersion span 0.28 eV, or 8% of r²SCAN+rVV10's value.", "zero_point_term_to_add_eV": {"r²SCAN+rVV10": -0.04}}, {"quantity": "reaction energy", "definition": "The energy of the products apart less that of the surface before the step. It's negative where the step releases energy. The surface after is the lowest of 6 relaxed forms.", "eV": {"r²SCAN+rVV10": 3.1, "rev-vdW-DF2": 2.8, "RPBE": 2.01}, "agreement": "The slab's 2 methods with dispersion agree on the sign, and span 0.30 eV, or 10% of r²SCAN+rVV10's value. RPBE, without dispersion, has the same sign as r²SCAN+rVV10.", "zero_point_term_to_add_eV": {"r²SCAN+rVV10": -0.04}}, {"quantity": "reaction energy before anything leaves", "definition": "The energy of the path's end less that of the surface before the step. The path's end may not be the adsorbed product's lowest form.", "eV": {"r²SCAN+rVV10": -0.28, "rev-vdW-DF2": -0.3}, "zero_point_term_to_add_eV": {"r²SCAN+rVV10": 0.0}}, {"quantity": "desorption energy of what leaves", "definition": "The energy of the products apart less that of the path's end. It includes the surface's relaxation afterwards, and no barrier to it was searched for. The path's end may not be the adsorbed product's lowest form.", "eV": {"r²SCAN+rVV10": 3.38, "rev-vdW-DF2": 3.1, "RPBE": 2.33}, "agreement": "The slab's 2 methods with dispersion agree on the sign, and span 0.28 eV, or 8% of r²SCAN+rVV10's value. RPBE, without dispersion, has the same sign as r²SCAN+rVV10.", "zero_point_term_to_add_eV": {"r²SCAN+rVV10": -0.04}}], "rate_constants": {"about": "log₁₀ of rates in s⁻¹ over one saddle at one site, by harmonic transition-state theory. Each takes its method's energies, and r²SCAN+rVV10's quantum vibrations of the atoms that the zero-point terms cover, with those under 50 cm⁻¹ raised to that. The spread is that of the methods with dispersion. It isn't the whole error, since tunnelling, other paths, anharmonic motion and the other atoms' entropy are left out. None is given where a barrier is too low for the theory, or from a molecule that the method binds by under 3kT. They haven't been checked against measurements, and aren't rates of growth or etching.", "tables": [{"of": "From the surface before the step over the saddle. The products lie above this saddle, so the whole step can be far slower.", "rates": [{"celsius": 25, "log10_per_second": {"r²SCAN+rVV10": 8.8, "rev-vdW-DF2": 9.1, "RPBE": 8.6}, "spread_in_decades": 0.3}, {"celsius": 250, "log10_per_second": {"r²SCAN+rVV10": 10.4, "rev-vdW-DF2": 10.6, "RPBE": 10.3}, "spread_in_decades": 0.2}, {"celsius": 600, "log10_per_second": {"r²SCAN+rVV10": 11.3, "rev-vdW-DF2": 11.4, "RPBE": 11.2}, "spread_in_decades": 0.1}]}, {"of": "Backwards from the path's end over the saddle.", "rates": [{"celsius": 25, "log10_per_second": {"r²SCAN+rVV10": 3.9, "rev-vdW-DF2": 3.9, "RPBE": 3.0}, "spread_in_decades": 0.0}, {"celsius": 250, "log10_per_second": {"r²SCAN+rVV10": 7.6, "rev-vdW-DF2": 7.6, "RPBE": 7.1}, "spread_in_decades": 0.0}, {"celsius": 600, "log10_per_second": {"r²SCAN+rVV10": 9.6, "rev-vdW-DF2": 9.6, "RPBE": 9.3}, "spread_in_decades": 0.0}]}]}, "notes": ["In the surface after the step the other adsorbed Cl atoms are in the lowest arrangement that was relaxed for this record, so the energies to the gas include their rearranging.", "A separate search found no form of the adsorbed product that lies more than 0.05 eV below the path's end in r²SCAN+rVV10."], "states": {"about": "All of these are r²SCAN+rVV10's, unless a key names another method. An atom's number is its place in the cell, and a bonded neighbour is any atom within about 1.3 times the sum of the covalent radii, which at a saddle can be a mere contact. Energies count from the surface before the step, with any arriving gas far away. An imaginary wavenumber is from DFT's curvature along a direction that the optimiser's model gave, so its size is a lower limit. Bader's charges are left out where their basins were doubtful, and on a slab with covalent bonds between like atoms, where their signs can mislead. Löwdin's are on another scale, and are too positive by the electrons that their orbitals miss, as their mean shows. Atoms' moments are Hirshfeld's. Where a molecule has no bound empty level, its LUMO is a state of its box. A d band's centre is taken from 10 eV below the Fermi level to 5 eV above. The dipole is the whole cell's, and is positive where its positive end is on top.", "in_order": [{"state": "the surface before the step", "is": "a minimum", "energy_eV": 0.0, "lengths_Å": {"Al65–Cl67": 4.96, "Ni52–Cl67": 3.51, "Ni54–Cl67": 2.35}, "bonded_neighbours_Å": {"Ni52": "Cl70 2.36, Al42 2.38, Al44 2.38, Al63 2.43, Al57 2.52, Al58 2.54, Al60 2.58, Ni36 2.73, Ni37 2.76", "Ni54": "Cl67 2.35, Al44 2.38, Al46 2.38, Al62 2.43, Al60 2.52, Al59 2.54, Al57 2.58, Ni39 2.74, Ni38 2.76", "Al65": "Cl66 2.09, Ni55 2.33, Ni49 2.33, Al63 2.75, Al62 2.75", "Cl67": "Al57 2.35, Al59 2.64, Ni54 2.35"}, "loewdin_charges_e": {"Ni52": 0.56, "Ni54": 0.56, "Al65": 0.36, "Cl67": -0.18, "mean of all atoms": 0.09}, "work_function_eV": 5.11, "d_band_centres_from_the_fermi_level_eV": {"Ni52": -1.92, "Ni54": -1.92}, "dipole_e_Å": -0.03}, {"state": "the path's start", "is": "a minimum", "energy_eV": 0.2, "lengths_Å": {"Al65–Cl67": 3.3, "Ni52–Cl67": 2.36, "Ni54–Cl67": 4.07}, "other_bonds_since_the_reactants": "Ni51–Cl70, Ni53–Cl70 and Al63–Cl67 formed, and Ni52–Cl70, Al57–Cl67, Al59–Cl67 and Al60–Cl70 parted"}, {"state": "the saddle", "is": "a saddle", "energy_eV": 0.23, "lengths_Å": {"Al65–Cl67": 2.92, "Ni52–Cl67": 2.6, "Ni54–Cl67": 4.32}, "angles_deg": {"Ni52–Cl67–Al65": 115, "Ni54–Cl67–Al65": 113}, "imaginary_wavenumber_per_cm": 100, "bonded_neighbours_Å": {"Ni52": "Al44 2.38, Al58 2.44, Al42 2.46, Al60 2.47, Al57 2.48, Al63 2.49, Cl67 2.60, Ni54 2.72, Ni36 2.77", "Ni54": "Al44 2.34, Al46 2.39, Al60 2.44, Al59 2.44, Al62 2.45, Al57 2.47, Ni52 2.72, Ni38 2.74", "Al65": "Cl66 2.08, Ni49 2.32, Ni55 2.38, Al63 2.73, Al62 2.81", "Cl67": "Al63 2.34, Ni52 2.60"}, "bader_charges_e": {"Ni52": -1.56, "Ni54": -1.92, "Al65": 1.84, "Cl67": -0.77}, "loewdin_charges_e": {"Ni52": 0.57, "Ni54": 0.52, "Al65": 0.4, "Cl67": -0.23, "mean of all atoms": 0.09}, "work_function_eV": 5.19, "dipole_e_Å": -0.08, "other_bonds_since_the_reactants": "Ni51–Cl70, Ni53–Cl70 and Al63–Cl67 formed, and Ni52–Cl70, Al57–Cl67, Al59–Cl67 and Al60–Cl70 parted"}, {"state": "the path's end", "is": "a minimum", "energy_eV": -0.28, "lengths_Å": {"Al65–Cl67": 2.2, "Ni52–Cl67": 3.92, "Ni54–Cl67": 5.58}, "bonded_neighbours_Å": {"Ni52": "Al44 2.34, Al42 2.41, Al58 2.42, Al57 2.45, Al60 2.46, Al63 2.46, Ni54 2.68, Ni37 2.75, Ni36 2.76", "Ni54": "Al44 2.34, Al46 2.40, Al60 2.43, Al59 2.46, Al57 2.47, Al62 2.47, Ni52 2.68, Ni38 2.74", "Al65": "Cl66 2.11, Cl67 2.20, Ni49 2.41, Ni55 2.43, Al63 2.78, Al62 2.82", "Cl67": "Al65 2.20, Al63 2.62"}, "bader_charges_e": {"Ni52": -1.94, "Ni54": -1.88, "Al65": 2.08, "Cl67": -0.86}, "loewdin_charges_e": {"Ni52": 0.53, "Ni54": 0.53, "Al65": 0.47, "Cl67": -0.2, "mean of all atoms": 0.09}, "work_function_eV": 5.24, "dipole_e_Å": -0.1, "other_bonds_since_the_reactants": "Ni51–Cl70, Ni53–Cl70 and Al63–Cl67 formed, and Ni52–Cl70, Al57–Cl67, Al59–Cl67 and Al60–Cl70 parted"}, {"state": "the surface after the step", "is": "a minimum", "bonded_neighbours_Å": {"Ni52": "Al44 2.36, Al42 2.40, Al58 2.41, Al57 2.44, Al60 2.48, Al63 2.50, Ni54 2.72, Ni36 2.77, Ni37 2.77", "Ni54": "Al44 2.34, Al46 2.39, Al60 2.42, Al59 2.46, Al57 2.47, Al62 2.52, Ni52 2.72, Ni38 2.76, Ni39 2.78"}, "bader_charges_e": {"Ni52": -1.88, "Ni54": -1.85}, "loewdin_charges_e": {"Ni52": 0.53, "Ni54": 0.53, "mean of all atoms": 0.09}, "work_function_eV": 4.86, "dipole_e_Å": 0.09}, {"state": "the leaving gas", "is": "a molecule of AlCl₂", "lengths_Å": {"Al65–Cl67": 2.1}, "bonded_neighbours_Å": {"Al65": "Cl67 2.10, Cl66 2.10", "Cl67": "Al65 2.10"}, "bader_charges_e": {"Al65": 1.65, "Cl67": -0.82}, "loewdin_charges_e": {"Al65": 0.74, "Cl67": -0.28, "mean of all atoms": 0.06}, "moments_muB": {"molecule": 1.0, "Al65": 0.79}, "homo_lumo_gap_eV": {"r²SCAN+rVV10": 2.35}}]}, "structures": {"about": "Positions in Å of the reacting groups and the atoms that hold them, with the vacuum along +z. The minima and saddles are r²SCAN+rVV10's. The slab is periodic in its plane, so two bonded atoms may be printed a cell apart.", "the path's start": "Ni49 2.81 4.02 11.96; Ni52 2.94 8.09 11.99; Ni54 -0.03 -0.05 11.87; Ni55 0.07 4.03 12.03; Al62 1.39 1.93 12.05; Al63 1.41 6.11 12.14; Al65 1.50 3.95 13.89; Cl66 1.52 3.85 15.96; Cl67 2.38 7.12 14.06", "the saddle": "Ni49 2.80 4.00 11.95; Ni52 2.96 8.06 11.98; Ni54 -0.04 -0.05 11.88; Ni55 0.08 4.02 12.03; Al62 1.39 1.93 12.06; Al63 1.40 6.11 12.11; Al65 1.54 4.05 13.90; Cl66 1.53 3.70 15.95; Cl67 2.20 6.88 14.17", "the path's end": "Ni49 2.75 4.05 11.97; Ni52 2.95 8.08 11.89; Ni54 -0.08 -0.03 11.88; Ni55 0.08 4.02 11.98; Al62 1.38 1.95 12.06; Al63 1.45 6.16 12.23; Al65 1.44 4.01 13.99; Cl66 1.52 2.55 15.51; Cl67 1.36 6.04 14.84"}, "notes_on_the_results": {"doubts": ["By the saddle, Ni53–Cl70 formed too. The equation doesn't show that, and the energies include it."]}, "run_times": ["search for an adatom's site with the learned potential PET-MAD and D3(BJ), 2 runs (70 atoms): 455 to 625 s each on 16 vCPUs (AMD EPYC).", "r²SCAN+rVV10 relaxation, with the learned potential PET-MAD choosing the steps, 15 runs (67 to 70 atoms): 53 to 874 s each on 16 vCPUs (AMD EPYC, AMD EPYC 9755, Intel Xeon).", "r²SCAN+rVV10 single point, with a search for lower electronic states, 18 runs (67 to 70 atoms): 240 to 1,261 s each on 16 vCPUs (AMD EPYC, AMD EPYC 9755).", "r²SCAN+rVV10 relaxations of a molecule in the DFT code, from several shapes and spins (3 atoms): 204 s on 8 vCPUs (AMD EPYC).", "starts for a second search with the learned potential PET-MAD and D3(BJ), 2 runs (70 atoms): 178 to 189 s each on 8 vCPUs (AMD EPYC, Intel Xeon).", "searches for saddles and their ends with a learned potential, and not DFT, 7 runs (70 atoms): 29 to 45 s each on one shared H100.", "single points on a second search's paths with the learned potential PET-MAD and D3(BJ), 2 runs (70 atoms): 57 to 132 s each on 4 vCPUs (AMD EPYC, Intel Xeon).", "search for the step's paths with the learned potential PET-MAD and D3(BJ), 2 runs (70 atoms): 477 to 722 s each on 16 vCPUs (AMD EPYC).", "r²SCAN+rVV10 search for saddles and their ends in the DFT code, with the learned potential PET-MAD choosing the steps (70 atoms): 1,563 s on 16 vCPUs (AMD EPYC).", "relaxations with the learned potential PET-MAD and D3(BJ) (67 atoms): 480 s on 8 vCPUs (AMD EPYC).", "r²SCAN+rVV10 relaxation of a molecule in the DFT code, with the learned potential PET-MAD choosing the steps, 2 runs (3 atoms): 32 to 52 s each on 8 vCPUs (AMD EPYC).", "r²SCAN+rVV10 single point of a molecule in the DFT code, with a search for lower electronic states, 2 runs (3 atoms): 33 to 36 s each on 8 vCPUs (AMD EPYC).", "rev-vdW-DF2 single point of a molecule in the DFT code, with a search for lower electronic states (3 atoms): 33 s on 8 vCPUs (AMD EPYC).", "RPBE single point of a molecule in the DFT code, with a search for lower electronic states (3 atoms): 14 s on 8 vCPUs (AMD EPYC).", "rev-vdW-DF2 single point, with a search for lower electronic states, 2 runs (70 atoms): 268 to 344 s each on 16 vCPUs (AMD EPYC 9755).", "RPBE single point, with a search for lower electronic states, 2 runs (70 atoms): 225 to 240 s each on 16 vCPUs (AMD EPYC 9755).", "rev-vdW-DF2 single points on 3 structures in the DFT code, with a search for lower electronic states (70 atoms): 640 s on 16 vCPUs (AMD EPYC).", "RPBE single points on 3 structures in the DFT code, with a search for lower electronic states (70 atoms): 504 s on 16 vCPUs (AMD EPYC).", "r²SCAN+rVV10 force constants by finite differences in the DFT code, 4 runs (67 to 70 atoms): 774 to 1,546 s each on 16 vCPUs (AMD EPYC, AMD EPYC 9755).", "r²SCAN+rVV10 force constants by finite differences in the DFT code (3 atoms): 135 s on 8 vCPUs (AMD EPYC).", "relaxations with a learned potential, and not DFT (70 atoms): 1 s on one shared H100.", "r²SCAN+rVV10 rough relaxation of a proposed saddle across its mode in the DFT code, with the learned potential PET-MAD choosing the steps, 3 runs (70 atoms): 87 to 111 s each on 16 vCPUs (AMD EPYC 9755, Intel Xeon 6975P-C).", "r²SCAN+rVV10 rough relaxation of a proposed minimum in the DFT code, with the learned potential PET-MAD choosing the steps, 2 runs (70 atoms): 97 to 102 s each on 16 vCPUs (AMD EPYC 9755)."]}